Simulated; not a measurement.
{"formula": "Hf2Pd2Au2InAl", "space_group": "P-4m2", "property": "Mössbauer parameters", "of": {"nucleus": "197Au"}, "method": {"name": "r²SCAN", "program": "dft", "known_error": "Those of linear gold(I) were 11 to 38% too small, and those of square-planar gold(III) up to 1.9 mm/s off, most of all where the measured one is near zero."}, "notes": ["Spin–orbit coupling is left out, which can move the gradients at and beside Hf, Au and In. In our tests it moved some heavy elements' by next to nothing, and Bi's in Bi₂Se₃ by over half.", "The line was fitted to shifts from −1.47 to +2.45 mm/s, so one outside that range may be further off."], "structure": {"cell": {"a": 4.589, "c": 6.703}, "sites": [["Hf", "1a", 0, 0, 0], ["Hf", "1c", 0.5, 0.5, 0.5], ["Pd", "2g", 0, 0.5, 0.2696], ["Au", "2g", 0, 0.5, 0.7375], ["In", "1b", 0.5, 0.5, 0], ["Al", "1d", 0, 0, 0.5]], "relaxed_in": "r²SCAN", "starting_structure": "a calculated one from the Open Quantum Materials Database"}, "values": {"sites": {"Au": {"isomer_shift_mm_per_s": null, "quadrupole_splitting_mm_per_s": 0.47, "Vzz_1e21_V_per_m2": 4.3, "asymmetry": 0.5, "Vzz_axis": "at right angles to c"}}}, "ground_state": {"method": "r²SCAN", "program": "dft", "energy_above_hull_meV_per_atom": 89, "magnetic_order": "none"}, "notes_on_the_results": {"notes": ["The parameters are for atoms at rest. Velocities are for the γ ray of 77.3 keV. The splitting has the sign of eQVzz, for the ground level's tabulated quadrupole moment Q of +547 mb (Stone, IAEA, INDC(NDS)-0833, 2021).", "At Au the isomer shift comes out as +4.54 mm/s.", "By Löwdin's projections in the DFT code, Au's d orbitals hold 9.52 electrons, and dxy + dx²−y² − (dxz + dyz)/2 − dz² is 0.00, with z along the axis of Vzz. These counts move charge from anions to cations, so they compare only between sites with like neighbours, and to about 0.03 electron. A positive imbalance makes Vzz more positive, but uneven p orbitals, which aren't counted, often outweigh it.", "The isomer shift is against a source in Pt, from the density at the nucleus by a straight line that is fitted to the measured shifts of 12 sites. It misses those by nearly a fifth of their range, so the shift isn't given as a value."]}, "run_times": {"this_property": ["r²SCAN single point with electric field gradients (8 atoms, 2,704 k-points): 3.0 min on 4 vCPUs (Intel Xeon).", "r²SCAN single point with electric field gradients on a coarser k-mesh as a check (8 atoms, 1,372 k-points): 1.7 min on 4 vCPUs (Intel Xeon).", "r²SCAN single point (8 atoms, 640 k-points): 1.7 min on 4 vCPUs (Intel Xeon).", "Together these used 25 vCPU-minutes."]}}